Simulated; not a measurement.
{"formula": "K3(B12H12)Br", "space_group": "R-3m", "property": "electric field gradients and quadrupole couplings", "method": {"name": "r²SCAN", "program": "dft", "known_error": "In our tests on 74 crystals, 83 quadrupole couplings of various elements lay typically 10% from the measured ones, and within 25% four times in five, though small ones can be far off."}, "notes": ["The gradients are for atoms at rest. Vzz is the tensor's principal value of largest size. A coupling is the size of eQVzz/h, for the isotope's tabulated quadrupole moment Q (Stone, IAEA, INDC(NDS)-0833, 2021). A site's number counts its element's sites in the structure's order.", "Our tests had no ²H.", "The remaining notes are on the crystal's structure and ground state.", "The gap in r²SCAN is typically 20 to 30% too narrow, by our tests."], "structure": {"cell": {"a": 9.975, "c": 11.077}, "sites": [["K", "9d", 0.5, 0, 0.5], ["B", "18h", 0.0591, 0.9409, 0.379], ["B", "18h", 0.0959, 0.9041, 0.5289], ["H", "18h", 0.1006, 0.8994, 0.293], ["H", "18h", 0.1638, 0.8362, 0.5513], ["Br", "3a", 0, 0, 0]], "relaxed_in": "r²SCAN", "starting_structure": "a calculated one from the Materials Project"}, "values": {"sites": {"K": {"Vzz_1e21_V_per_m2": -1.26, "asymmetry": 0.26, "isotope": "39K", "quadrupole_coupling_size_MHz": 1.83, "highest_NQR_line_MHz": 0.927}, "B1": {"Vzz_1e21_V_per_m2": -0.79, "asymmetry": 0.02, "isotope": "11B", "quadrupole_coupling_size_MHz": 0.779, "highest_NQR_line_MHz": 0.389}, "B2": {"Vzz_1e21_V_per_m2": -0.69, "asymmetry": 0.05, "isotope": "11B", "quadrupole_coupling_size_MHz": 0.677, "highest_NQR_line_MHz": 0.339}, "H1": {"Vzz_1e21_V_per_m2": 1.99, "asymmetry": 0.06, "isotope": "2H", "quadrupole_coupling_size_MHz": 0.138, "highest_NQR_line_MHz": 0.105}, "H2": {"Vzz_1e21_V_per_m2": 1.94, "asymmetry": 0.02, "isotope": "2H", "quadrupole_coupling_size_MHz": 0.134, "highest_NQR_line_MHz": 0.102}, "Br": {"Vzz_1e21_V_per_m2": -1.88, "asymmetry": 0.0, "Vzz_axis": "along c", "isotope": "79Br", "quadrupole_coupling_size_MHz": 14.0, "highest_NQR_line_MHz": 7.02}}}, "ground_state": {"method": "r²SCAN", "program": "dft", "energy_above_hull_meV_per_atom": 4, "magnetic_order": "none"}, "notes_on_the_results": {"notes": ["By Löwdin's projections, Br's p orbital along the axis of Vzz holds 1.93 electrons, and the two across it 1.92 each on average. These counts move charge from anions to cations, so they compare only between sites with like neighbours, and to about 0.03 electron. In our tests an imbalance of under 0.2 electron followed the gradient poorly."]}, "run_times": {"this_property": ["r²SCAN single point with electric field gradients (28 atoms, 128 k-points): 8 s on 4 vCPUs (AMD EPYC).", "r²SCAN single point (28 atoms, 128 k-points): 11 s on 4 vCPUs (AMD EPYC).", "Together these used 76 vCPU-seconds."]}}